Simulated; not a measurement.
{"material": "amorphous Sb₉Se₉₁", "nominal_atomic_percent": {"Sb": 9.0, "Se": 91.0}, "how_its_cells_were_made": "A learned potential (a NEP) cooled 6 melts of about 100 atoms (starting temperature 1200 K) at 0.7 K/ps, under 0.3 GPa, and another, PET-MAD, annealed them. VASP, in r²SCAN+rVV10 without spin, then relaxed each glass's atoms and volume at 0 K. The melts were cooled under a load, which was chosen to bring six trial glasses near their measured densities. So fast a quench leaves more disorder than a real glass has, and the composition may really crystallise or unmix.", "cell": "Number 2 of 6. One cell's values scatter about the glass's.", "atoms_in_the_cell": {"Sb": 8, "Se": 90}, "structure": {"method": "A learned potential's quench, last relaxed in r²SCAN+rVV10 by our DFT code.", "cubic_cell_side_angstrom": 14.417, "positions_angstrom": {"Sb": [[13.78, 10.93, 1.04], [5.72, 10.56, 10.74], [0.6, 10.24, 11.97], [0.79, 1.2, 4.97], [3.07, 4.12, 7.26], [6.91, 11.47, 0.43], [0.52, 0.74, 9.33], [4.26, 8.29, 3.58]], "Se": [[2.32, 1.68, 1.7], [12.67, 7.02, 13.09], [9.33, 10.76, 12.27], [5.96, 0.41, 5.53], [2.27, 13.83, 10.95], [3.78, 10.94, 8.97], [11.8, 3.43, 2.36], [9.64, 4.79, 4.98], [14.07, 12.29, 13.25], [7.4, 7.61, 11.85], [4.65, 1.38, 2.01], [14.14, 11.53, 9.67], [1.6, 14.26, 0.41], [6.23, 8.13, 9.87], [3.15, 11.39, 2.15], [8.4, 1.55, 12.7], [7.96, 7.71, 6.63], [9.89, 7.67, 1.2], [5.24, 7.15, 0.55], [9.52, 14.14, 13.69], [9.16, 14.39, 4.53], [8.06, 1.53, 7.86], [1.81, 3.0, 9.24], [9.73, 10.01, 1.6], [10.56, 9.6, 8.32], [5.42, 2.93, 11.02], [4.34, 13.01, 8.09], [12.21, 7.47, 0.95], [9.8, 6.11, 8.87], [4.49, 1.93, 12.93], [5.14, 6.06, 4.64], [6.65, 13.86, 10.93], [3.88, 7.78, 13.15], [11.32, 0.08, 3.67], [0.59, 10.57, 5.65], [8.78, 6.97, 4.61], [6.2, 12.76, 6.5], [12.65, 8.69, 7.82], [5.34, 0.97, 9.67], [13.47, 4.32, 3.74], [12.46, 12.56, 4.45], [2.29, 5.26, 2.23], [2.91, 2.66, 5.15], [8.3, 13.53, 1.2], [0.99, 9.18, 0.31], [3.24, 6.57, 9.96], [7.65, 10.98, 9.07], [11.97, 12.2, 10.17], [0.9, 4.08, 13.32], [1.48, 7.63, 7.69], [9.52, 8.51, 11.54], [4.4, 5.03, 1.21], [0.75, 14.02, 7.0], [1.16, 5.69, 6.4], [11.26, 5.18, 10.49], [13.08, 4.28, 9.39], [12.95, 1.9, 0.99], [2.77, 11.24, 5.27], [13.43, 2.97, 5.68], [2.26, 1.29, 12.36], [6.75, 8.97, 3.13], [12.12, 2.25, 8.47], [4.76, 14.04, 3.54], [5.7, 6.75, 6.78], [10.8, 10.86, 14.11], [7.83, 4.93, 9.43], [12.38, 7.12, 6.08], [12.36, 8.6, 4.26], [0.85, 7.04, 9.87], [6.26, 11.29, 2.97], [12.74, 8.93, 11.74], [0.92, 5.89, 0.4], [10.11, 11.33, 6.72], [3.45, 11.13, 14.24], [12.24, 14.23, 11.45], [4.11, 9.39, 5.94], [9.88, 1.39, 6.42], [12.06, 12.65, 6.75], [4.98, 12.91, 13.87], [3.84, 5.67, 12.01], [8.46, 13.17, 9.62], [8.16, 2.47, 2.37], [7.75, 4.18, 0.72], [7.06, 3.7, 7.6], [0.18, 9.05, 3.79], [9.38, 3.51, 13.62], [7.72, 3.54, 4.36], [10.91, 1.35, 10.28], [13.19, 3.05, 13.39], [1.11, 12.7, 2.3]]}}, "density": {"method": "The volume that VASP's r²SCAN+rVV10 gave after the learned potential's quench.", "known_error": "It was about 4% under the measured density in 32 chalcogenide glasses and films.", "g_per_cm3": 4.48}, "thermal_conductivity": {"method": "Calculated by the harmonic theory of Allen and Feldman, in r²SCAN+rVV10 without spin, by our plane-wave PAW DFT code. That relaxed the cell's atoms again at its volume, to 0.003 eV/Å, and found its force constants by perturbation theory, at 300 eV and Γ. They were interpolated to 4×4×4 wavevectors, with the long-ranged forces of the Born charges. A mode's diffusivity sums its couplings to the others by the heat flux, and we gave that sum's delta function a Gaussian's standard deviation of 0.34 meV, which is four spacings of the lower half of the modes. The modes have Bose–Einstein statistics, and the structure is frozen at every temperature. Anharmonicity, the long free paths of sound waves, any electrons' heat and a film's interfaces are left out.", "known_error": "It usually reads low, and it failed its check on changes. For about 35 chalcogenide glasses and films at room temperature, it gave a median of about 0.75 of the measured value, and 0.6 to 1.15 for eight in ten. Most bulk selenides read about 0.7, as did Ge₂Sb₂Te₅, the best-measured film, while one laboratory's films and two Te-rich glasses mostly read high. It followed the changes among bulk Ge–Ga–Se glasses, but among like tellurides it did worse than assuming none. Other temperatures are unchecked, and many such glasses soften or crystallise below 600 K.", "at_300_k_w_per_m_k": 0.124, "along_x_y_and_z_at_300_k_w_per_m_k": [0.126, 0.117, 0.13], "by_temperature_w_per_m_k": {"100 K": 0.116, "150 K": 0.121, "200 K": 0.123, "250 K": 0.124, "300 K": 0.124, "400 K": 0.125, "500 K": 0.125, "600 K": 0.125}}, "run_times": ["r²SCAN+rVV10 relaxation, perturbation theory with a field and Allen–Feldman sums in our DFT code (98 atoms): 1,008 s on 16 vCPUs (AMD EPYC)."]}